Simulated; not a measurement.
{"material": "amorphous Ta₇₃Ti₁₇Si₁₀ oxide", "nominal_atomic_percent": {"O": 70.28, "Si": 2.97, "Ta": 21.69, "Ti": 5.05}, "how_its_cells_were_made": "The learned potential PET-MAD-S 1.6 cooled 6 melts of about 101 atoms (starting temperature 4000 to 4500 K) at 88 to 99 K/ps, with its pressure corrected to DFT's, to 45% of their starting temperature, and then to 300 K in a few ps. VASP, in r²SCAN+rVV10 without spin, then relaxed each glass's atoms and volume at 0 K. Springs kept the hot anions from pairing. So fast a quench leaves more disorder than a real glass has, and the composition may really crystallise or unmix.", "cell": "Number 6 of 6. One cell's values scatter about the glass's.", "atoms_in_the_cell": {"O": 71, "Si": 3, "Ta": 22, "Ti": 5}, "structure": {"method": "A learned potential's quench, last relaxed in r²SCAN+rVV10 by our DFT code.", "cubic_cell_side_angstrom": 11.151, "positions_angstrom": {"O": [[5.83, 2.8, 10.49], [3.72, 7.04, 5.75], [9.86, 2.22, 1.23], [7.2, 6.3, 0.39], [2.59, 5.19, 2.57], [9.42, 10.93, 4.32], [0.86, 7.98, 2.14], [7.64, 10.57, 10.39], [3.49, 0.38, 2.93], [9.87, 7.99, 3.62], [2.68, 7.3, 0.3], [9.93, 0.62, 9.6], [7.44, 9.43, 4.77], [1.34, 4.49, 0.24], [2.17, 11.11, 5.44], [1.73, 8.89, 9.74], [0.08, 3.98, 5.44], [5.54, 4.29, 4.92], [4.74, 0.86, 6.47], [2.69, 7.1, 8.37], [5.48, 0.43, 9.1], [7.02, 1.05, 4.99], [0.28, 0.63, 7.09], [9.74, 5.71, 1.3], [9.84, 3.63, 7.77], [4.91, 5.72, 1.0], [5.29, 7.64, 9.13], [7.72, 3.44, 5.71], [3.33, 2.21, 9.22], [4.09, 9.88, 10.4], [11.08, 6.87, 10.13], [4.79, 1.92, 4.18], [0.68, 2.74, 9.11], [0.78, 6.35, 4.27], [10.95, 4.2, 2.85], [0.28, 0.51, 2.81], [7.92, 4.91, 3.22], [5.71, 0.65, 1.19], [1.1, 8.98, 7.25], [8.9, 8.37, 0.08], [4.19, 9.78, 7.66], [1.83, 2.6, 3.33], [8.51, 5.94, 9.31], [5.92, 8.97, 0.48], [4.67, 9.69, 4.79], [5.95, 5.04, 9.6], [8.86, 1.16, 7.07], [1.0, 5.73, 7.45], [3.94, 4.74, 7.8], [8.1, 3.89, 0.52], [10.06, 9.05, 8.94], [6.65, 5.68, 7.01], [5.8, 3.42, 1.97], [3.54, 4.33, 10.47], [10.27, 7.15, 7.4], [10.93, 9.88, 0.31], [7.79, 8.08, 7.88], [6.4, 6.93, 4.77], [0.77, 9.04, 4.59], [9.63, 9.6, 6.48], [5.81, 2.83, 7.55], [2.23, 10.37, 1.24], [9.01, 5.75, 5.69], [3.37, 2.34, 1.21], [8.85, 2.44, 3.47], [6.76, 10.47, 7.13], [2.59, 4.52, 5.42], [8.57, 10.64, 1.94], [7.38, 7.99, 2.51], [4.61, 7.63, 2.8], [1.22, 1.51, 0.33]], "Si": [[5.32, 10.99, 7.62], [9.31, 8.47, 7.6], [0.34, 7.77, 3.68]], "Ta": [[10.39, 1.69, 8.16], [4.76, 3.43, 8.99], [1.95, 2.9, 10.43], [9.27, 6.62, 10.93], [1.39, 8.94, 0.58], [5.85, 10.75, 10.82], [6.04, 2.63, 5.67], [9.61, 0.98, 2.6], [8.13, 11.03, 5.89], [2.9, 5.52, 0.76], [9.25, 3.93, 2.15], [3.71, 8.65, 9.06], [6.82, 6.5, 8.56], [6.34, 4.35, 0.34], [1.91, 1.13, 2.06], [7.29, 5.23, 4.98], [3.86, 0.18, 4.81], [0.77, 7.51, 8.52], [10.42, 5.01, 6.69], [5.97, 7.44, 1.45], [8.53, 9.25, 3.33], [1.39, 4.41, 3.91]], "Ti": [[4.83, 1.95, 2.22], [0.59, 10.15, 6.04], [2.9, 5.7, 6.75], [9.46, 10.08, 10.38], [4.86, 7.81, 4.6]]}}, "density": {"method": "The volume that VASP's r²SCAN+rVV10 gave after the learned potential's quench.", "known_error": "It was 4% from the measured density (root mean square) in 45 oxide glasses and dense films.", "g_per_cm3": 6.52}, "thermal_conductivity": {"method": "Calculated by the harmonic theory of Allen and Feldman, in r²SCAN+rVV10 without spin, by our plane-wave PAW DFT code. That relaxed the cell's atoms again at its volume, to 0.003 eV/Å, and found its force constants by perturbation theory, at 500 eV and Γ. They were interpolated to 4×4×4 wavevectors, with the long-ranged forces of the Born charges. A mode's diffusivity sums its couplings to the others by the heat flux, and we gave that sum's delta function a Gaussian's standard deviation of 1.1 meV, which is four spacings of the lower half of the modes. The modes have Bose–Einstein statistics, and the structure is frozen at every temperature. Anharmonicity, the long free paths of sound waves, any electrons' heat and a film's interfaces are left out.", "known_error": "It usually reads low, and it failed its check on films. For about 55 bulk oxide glasses at room temperature, it gave a median 0.8 of the measured value, and 0.65 to 1.1 for eight in ten. About a quarter of those were measured as diffusivities, which we multiplied by our own heat capacities. For 19 oxide and nitride films the median was 0.8 too, but that range was 0.5 to 1.6, and it predicted the changes between one laboratory's films no better than assuming none. In–Zn and In–Ga–Zn oxides read 0.45 to 0.75, and no oxide of Hf or Zr could be checked. Other temperatures are nearly unchecked, and the cold values can be much lower still, as Si₃N₄'s was at 100 K.", "at_300_k_w_per_m_k": 0.667, "along_x_y_and_z_at_300_k_w_per_m_k": [0.675, 0.656, 0.671], "by_temperature_w_per_m_k": {"100 K": 0.357, "150 K": 0.474, "200 K": 0.557, "250 K": 0.619, "300 K": 0.667, "400 K": 0.733, "500 K": 0.773, "600 K": 0.798}}, "dielectric_response": {"method": "Perturbation theory in r²SCAN+rVV10 by our DFT code, on a shifted 2×2×2 mesh, with the ions' part from the harmonic modes at Γ. One soft mode can dominate that part in a cell.", "known_error": "These weren't themselves checked against measurements. In 356 oxide cells both constants were a median 2% above those of a method in VASP, whose static constant erred by about 25% against measured oxides. That one was 1.6 to 1.8 times too high for five of nine films with much La or Zr, and only 0.4 to 0.6 of the four highest measured constants, those of Nb₂O₅, SrTa₂O₆, LaLuO₃ and a bismuth borate.", "electronic_dielectric_constant": 4.14, "static_dielectric_constant": 14.8, "mean_born_charges_e": {"O": -2.39, "Si": 3.89, "Ta": 6.0, "Ti": 5.23}}, "run_times": ["r²SCAN+rVV10 relaxation, perturbation theory with a field and Allen–Feldman sums in our DFT code (101 atoms): 646 s on 16 vCPUs (AMD EPYC)."]}